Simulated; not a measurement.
{"formula": "Zn2SnSiN4", "space_group": "I-4", "property": "Seebeck coefficient against doping and temperature", "of": {"carriers": "holes"}, "method": {"name": "Boltzmann equation at a constant relaxation time, on r²SCAN's bands with spin–orbit coupling", "program": "The DFT code and BoltzTraP2 26.3.1", "known_error": "In our only tests with gaps over 1 eV in r²SCAN, on three oxides and TiCoSb, whose gaps reach 2.2 eV, it fell short of all 14 measured coefficients, typically by a third."}, "notes": ["BoltzTraP2 interpolated the bands from 346 k-points that symmetry leaves distinct, and misses further points near the edges by about 2 meV.", "Each mass is that of one parabolic band with as many holes and the same conductivity or Seebeck coefficient.", "The values without an axis are for grains of all orientations side by side.", "While one sign of carrier conducts, the coefficient depends on how the relaxation time changes with energy, and not on its length. The second set of values has scattering in proportion to the density of states, which in doped crystals missed measurements by more, nearly always falling short, and sometimes had the wrong sign.", "Doping only moves the Fermi level in the static crystal's bands, which is crude at 10²¹ per cm³. Phonon drag and polarons are left out, and whether the crystal can be so doped or so heated isn't calculated.", "The remaining notes are on the crystal's structure and ground state.", "The gap in r²SCAN is typically 20 to 30% too narrow, by our tests."], "caution": "Some of these results are doubtful; see the notes after them.", "values": {"net_doping_per_cm3": [1e+18, 1e+19, 1e+20, 1e+21], "seebeck_coefficient_microvolt_per_K": {"300 K": [678, 481, 293, 149], "600 K": [808, 610, 413, 227], "900 K": [857, 659, 461, 266]}, "seebeck_coefficient_with_scattering_by_density_of_states_microvolt_per_K": {"300 K": [562, 366, 182, 53], "600 K": [700, 502, 307, 137], "900 K": [784, 589, 392, 210]}, "seebeck_coefficient_by_axis_microvolt_per_K": {"a": {"300 K": [679, 482, 293, 147], "600 K": [806, 608, 411, 224], "900 K": [855, 657, 459, 264]}, "c": {"300 K": [676, 479, 292, 156], "600 K": [814, 616, 419, 234], "900 K": [864, 666, 468, 272]}}, "conductivity_over_relaxation_time_1e18_per_ohm_m_s": {"300 K": [0.02, 0.2, 2.0, 18], "600 K": [0.016, 0.16, 1.6, 15], "900 K": [0.013, 0.13, 1.3, 12]}, "conductivity_over_relaxation_time_by_axis_1e18_per_ohm_m_s": {"a": {"300 K": [0.023, 0.23, 2.2, 20], "600 K": [0.018, 0.18, 1.8, 16], "900 K": [0.014, 0.14, 1.4, 14]}, "c": {"300 K": [0.015, 0.15, 1.5, 13], "600 K": [0.012, 0.12, 1.2, 12], "900 K": [0.01, 0.1, 1.0, 10]}}, "fermi_level_below_the_valence_band_top_eV": {"300 K": [-0.13, -0.07, 0.0, 0.08], "600 K": [-0.34, -0.22, -0.1, 0.03], "900 K": [-0.57, -0.4, -0.22, -0.03]}, "conductivity_mass_in_electron_masses": {"300 K": [1.4, 1.4, 1.4, 1.6], "600 K": [1.8, 1.8, 1.8, 1.9], "900 K": [2.2, 2.2, 2.2, 2.3]}, "seebeck_mass_in_electron_masses": {"300 K": [4.2, 4.2, 4.5, 6.0], "600 K": [5.7, 5.7, 5.8, 6.0], "900 K": [5.6, 5.6, 5.6, 5.6]}, "highest_power_factor_over_relaxation_time_1e10_W_per_m_K2_s": {"300 K": 40, "600 K": 76, "900 K": 88}, "doping_at_that_power_factor_per_cm3": {"300 K": 1e+21, "600 K": 1e+21, "900 K": 1e+21}, "seebeck_coefficient_at_that_power_factor_microvolt_per_K": {"300 K": 149, "600 K": 227, "900 K": 266}, "gap_of_these_bands_eV": 1.83}, "structure": {"cell": {"a": 4.589, "c": 8.936}, "sites": [["Zn", "2a", 0, 0, 0], ["Zn", "2c", 0, 0.5, 0.25], ["Sn", "2b", 0, 0, 0.5], ["Si", "2d", 0, 0.5, 0.75], ["N", "8g", 0.2197, 0.2762, 0.8626]], "relaxed_in": "r²SCAN", "starting_structure": "a calculated one from the Open Quantum Materials Database"}, "ground_state": {"method": "r²SCAN", "program": "dft", "energy_above_hull_meV_per_atom": 26, "magnetic_order": "none"}, "notes_on_the_results": {"notes": ["The bands have a gap of 1.83 eV, against a gap of 1.84 eV without spin–orbit coupling.", "Within 0.3 eV of their top, the valence bands have maxima at a point near k = (0.56, 0.01, 0.01) (4 valleys, in one spin–orbit branch), at a point near k = (0.56, 0.01, 0.01) (4 valleys, in one spin–orbit branch, 0.02 eV lower), at Γ (one valley, shared by 2 bands, 0.13 eV lower), at the zone-boundary point k = (0.5, 0.5, 0.5) (one valley, in one spin–orbit branch, 0.16 eV lower) and further off at other points. Here k is in the reciprocal axes of the conventional cell. Valleys with a barrier of under 15 meV between them count as one. Where the coupling parts the spins, a valley that is named for a point may lie beside it.", "The highest power factor is sought among the dopings of 10¹⁷ to 10²¹ per cm³ that give the coefficient the carriers' own sign, and leave the Fermi level within 0.5 eV of the gap. At 300, 600 and 900 K it is still rising at one of those limits."]}, "run_times": {"this_property": ["r²SCAN+SOC single point with band energies, 3 runs (8 atoms, 5×5×5 k-mesh): from 8 s (bands at 24 k-points) to 21 s (bands at 295 k-points) on 16 vCPUs (AMD EPYC), summing to 39 s.", "BoltzTraP2, band interpolation and Boltzmann transport (8 atoms, 10 bands, 346 irreducible k-points): 10 s on 4 vCPUs (AMD EPYC).", "BoltzTraP2, band interpolation and search for valleys (8 atoms, 10 bands, 346 irreducible k-points): 6 s on 4 vCPUs (AMD EPYC).", "Together these used 11 vCPU-minutes."]}}